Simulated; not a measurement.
{"formula": "Mg7Si8O22(O2)", "space_group": "C2/m", "property": "phonon spectrum", "method": {"name": "harmonic phonons by finite displacements in r²SCAN", "program": "The DFT code for the forces and phonopy 4.13 for the interpolation, with our own scripts for the force constants and sums", "known_error": "In our tests of r²SCAN on insulators without moments, the highest optical frequency at Γ, without any longitudinal shift, was typically 1.3% from the measured one (91 crystals) and the entropy at 298 K 1.2% (62), with nine in ten within about 6 and 4%, but one soft polar mode was 30% too low."}, "notes": ["The force constants are from frozen waves at 6 distinct wavevectors, on a superlattice that is at least 10 Å across.", "The LO–TO splitting is from Born charges and ε∞ found by perturbation theory with r²SCAN.", "The optical frequencies at Γ are without the shift of the longitudinal modes.", "The sums over the modes are given whether or not the crystal survives to each temperature, and leave out anharmonicity and thermal expansion.", "An instability between the calculated wavevectors could be missed, as could a weak one to a uniform strain.", "The Debye temperature is that of a Debye spectrum with the same mean frequency, and can lie far from the usual one, which rests on the sound waves.", "The dispersion's lines are in the reciprocal axes of the conventional cell, and run from Γ up to the wave that doubles the primitive cell. A point with * is interpolated, which is least sure for the lowest branches, and can make a real mode imaginary. At ζ = 0 the longitudinal modes have their shift for that direction. Only the lowest and the highest modes are listed, and … stands for the rest.", "Wavevectors q are in the reciprocal axes of the conventional cell. After ≡ comes the shortest equivalent one.", "The remaining notes are on the crystal's structure and ground state.", "The gap in r²SCAN is typically 20 to 30% too narrow, by our tests."], "values": {"has_imaginary_modes": false, "highest_frequency_cm-1": 1180, "optical_frequencies_at_gamma_cm-1": [78, 87, 92, 100, 118, 155, 161, 168, 168, 170, 179, 182, 183, 185, 191, 204, 214, 217, 220, 230, 236, 237, 237, 244, 260, 264, 279, 279, 281, 290, 290, 295, 300, 304, 306, 313, 320, 324, 326, 340, 341, 346, 354, 355, 356, 368, 370, 371, 378, 379, 384, 393, 399, 406, 418, 422, 425, 436, 438, 441, 458, 463, 475, 479, 484, 487, 491, 497, 503, 512, 514, 519, 520, 523, 533, 534, 541, 541, 558, 597, 624, 645, 653, 668, 670, 733, 750, 752, 763, 765, 774, 787, 888, 903, 905, 923, 936, 961, 971, 980, 985, 987, 1008, 1027, 1041, 1041, 1053, 1077, 1082, 1098, 1106, 1116, 1126, 1146], "highest_longitudinal_frequency_at_gamma_cm-1": 1180, "frequencies_at_zone_boundary_cm-1": {"q = (1, 0, 0) ≡ (0, 1, 0)": [39, 65, 68, 89, 92, 99, 121, 123, 133, 147, 149, 155, 159, 167, 175, 183, 189, 199, 205, 214, 214, 225, 232, 247, 252, 256, 257, 263, 263, 263, 275, 279, 281, 285, 290, 298, 299, 300, 302, 310, 313, 332, 336, 346, 352, 359, 361, 364, 369, 373, 382, 389, 390, 392, 395, 406, 412, 412, 426, 428, 440, 442, 448, 452, 462, 463, 467, 481, 485, 489, 499, 508, 510, 515, 519, 530, 533, 535, 539, 548, 564, 567, 597, 636, 643, 666, 668, 673, 731, 750, 753, 755, 770, 781, 781, 897, 898, 913, 926, 937, 961, 977, 984, 985, 990, 1002, 1034, 1042, 1044, 1045, 1071, 1100, 1108, 1108, 1120, 1163, 1170], "q = (1/2, 1/2, 0)": [49, 66, 74, 87, 89, 102, 110, 122, 126, 141, 149, 173, 177, 182, 184, 185, 191, 194, 198, 201, 216, 225, 228, 231, 245, 248, 251, 265, 270, 272, 274, 276, 281, 288, 296, 298, 299, 302, 305, 317, 323, 328, 339, 341, 346, 354, 357, 369, 372, 376, 379, 380, 388, 394, 400, 405, 415, 418, 421, 430, 432, 441, 451, 451, 460, 475, 482, 487, 491, 494, 498, 505, 509, 512, 514, 524, 528, 530, 537, 543, 548, 568, 598, 616, 649, 654, 670, 676, 735, 748, 751, 759, 767, 779, 785, 898, 902, 912, 913, 950, 972, 984, 985, 985, 996, 1018, 1027, 1039, 1039, 1067, 1076, 1089, 1112, 1117, 1130, 1136, 1138], "q = (0, 0, 1/2)": [86, 117, 136, 140, 140, 143, 160, 164, 167, 176, 181, 194, 194, 198, 199, 200, 215, 218, 222, 230, 232, 238, 239, 246, 250, 251, 257, 264, 266, 267, 277, 284, 287, 290, 290, 292, 298, 298, 302, 314, 322, 325, 333, 335, 342, 344, 354, 356, 356, 366, 381, 382, 385, 388, 392, 399, 404, 408, 414, 428, 430, 433, 435, 437, 444, 450, 455, 480, 487, 493, 496, 514, 521, 542, 542, 542, 548, 550, 550, 566, 568, 578, 592, 634, 639, 644, 658, 687, 695, 702, 707, 727, 751, 798, 805, 888, 904, 906, 925, 947, 973, 980, 1002, 1004, 1004, 1005, 1036, 1061, 1062, 1065, 1079, 1083, 1089, 1113, 1137, 1141, 1151], "q = (1, 0, 1/2) ≡ (0, 1, 1/2)": [89, 99, 99, 118, 143, 146, 147, 166, 171, 190, 193, 195, 204, 204, 206, 212, 215, 222, 222, 228, 232, 238, 239, 249, 249, 251, 253, 264, 267, 269, 276, 278, 281, 289, 296, 299, 302, 306, 311, 314, 315, 320, 334, 336, 337, 341, 355, 356, 356, 365, 369, 372, 383, 388, 391, 396, 397, 408, 414, 421, 422, 438, 446, 452, 460, 468, 471, 472, 482, 490, 504, 507, 514, 529, 536, 537, 540, 548, 564, 565, 566, 572, 584, 629, 635, 657, 674, 681, 698, 699, 717, 719, 751, 795, 803, 893, 901, 907, 923, 953, 970, 982, 987, 995, 1005, 1032, 1037, 1044, 1048, 1078, 1082, 1085, 1092, 1124, 1132, 1134, 1153], "q = (1/2, 1/2, 1/2)": [94, 101, 130, 130, 142, 144, 152, 157, 164, 175, 183, 187, 187, 196, 202, 206, 215, 216, 223, 232, 233, 238, 244, 244, 252, 256, 264, 266, 275, 277, 280, 280, 287, 292, 294, 298, 303, 308, 312, 312, 322, 323, 332, 336, 340, 341, 348, 350, 354, 358, 366, 378, 383, 386, 389, 394, 402, 407, 412, 421, 427, 430, 442, 452, 461, 464, 467, 471, 478, 495, 502, 517, 523, 531, 539, 540, 545, 547, 556, 558, 569, 578, 585, 633, 634, 656, 663, 682, 692, 701, 717, 719, 751, 797, 804, 895, 897, 919, 920, 945, 963, 982, 995, 997, 1010, 1018, 1043, 1047, 1060, 1072, 1080, 1085, 1092, 1120, 1129, 1142, 1149]}, "dispersion_cm-1": {"(ζ, 0, 0)": {"ζ = 0": [0, 0, 0, 78, 87, 92, 100, 118, 157, 161, 168, 168, 170, 179, 182, 183, 185, "…", 1098, 1111, 1116, 1126, 1146], "ζ = 1/2*": [49, 67, 73, 86, 89, 96, 108, 118, 141, 145, 156, 164, 167, 174, 183, "…", 1105, 1115, 1132, 1135, 1139], "ζ = 1": [39, 65, 68, 89, 91, 99, 121, 123, 133, 147, 149, 155, 159, 167, 175, "…", 1108, 1108, 1120, 1163, 1170]}, "(0, ζ, 0)": {"ζ = 0": [0, 0, 0, 78, 87, 92, 99, 118, 155, 161, 168, 168, 170, 179, 183, 185, 188, "…", 1106, 1116, 1126, 1145, 1180], "ζ = 1/2*": [29, 45, 72, 73, 88, 94, 102, 106, 142, 161, 163, 168, 168, 178, 179, "…", 1107, 1118, 1118, 1154, 1176], "ζ = 1": [39, 65, 68, 89, 91, 99, 121, 123, 133, 147, 149, 155, 159, 167, 175, "…", 1108, 1108, 1120, 1163, 1170]}, "(0, 0, ζ)": {"ζ = 0": [0, 0, 0, 78, 87, 92, 100, 118, 155, 161, 168, 168, 170, 179, 182, 185, 188, 202, "…", 1098, 1116, 1126, 1146, 1147], "ζ = 1/4*": [68, 81, 104, 122, 127, 149, 153, 160, 163, 172, 176, 182, 184, 191, 194, "…", 1088, 1117, 1126, 1144, 1149], "ζ = 1/2": [86, 117, 136, 140, 140, 143, 160, 164, 167, 176, 181, 194, 194, 198, 199, "…", 1089, 1113, 1137, 1141, 1151]}}, "density_of_states": {"bin_width_cm-1": 100, "percent_of_modes": [2, 11, 18, 16, 12, 11, 5, 5, 1, 7, 7, 4]}, "mean_frequency_cm-1": 502, "mean_frequency_by_element_cm-1": {"Mg": 328, "Si": 601, "O": 520}, "debye_temperature_of_the_mean_frequency_K": 963, "widest_gap_cm-1": 82, "branch_groups": [{"branches": 83, "range_cm-1": [0, 601], "kinetic_energy_percent": {"O": 61, "Mg": 24, "Si": 15}}, {"branches": 12, "range_cm-1": [616, 806], "kinetic_energy_percent": {"O": 49, "Si": 46}}, {"branches": 4, "range_cm-1": [888, 926], "kinetic_energy_percent": {"O": 69, "Si": 31}}, {"branches": 1, "range_cm-1": [936, 953], "kinetic_energy_percent": {"O": 64, "Si": 36}}, {"branches": 17, "range_cm-1": [959, 1180], "kinetic_energy_percent": {"O": 71, "Si": 28}}], "zero_point_energy_meV_per_atom": 93.3, "vibrational_free_energy_meV_per_atom": {"50 K": 93, "100 K": 93, "200 K": 87, "298 K": 76, "600 K": 11, "1000 K": -127}, "vibrational_entropy_J_per_K_mol_atoms": {"50 K": 0.5, "100 K": 2.4, "200 K": 8.1, "298 K": 13.7, "600 K": 27.0, "1000 K": 38.6}, "isochoric_heat_capacity_J_per_K_mol_atoms": {"50 K": 1.3, "100 K": 5.0, "200 K": 11.8, "298 K": 16.0, "600 K": 21.6, "1000 K": 23.6}, "isochoric_specific_heat_at_298_K_J_per_g_K": 0.8, "mean_on_site_force_constant_N_per_m": {"Mg": 180, "Si": 767, "O": 344}, "rms_displacement_along_one_axis_at_298_K_Å": {"Mg": 0.078, "Si": 0.065, "O": 0.085}, "rms_displacement_along_one_axis_at_0_K_Å": {"Mg": 0.051, "Si": 0.04, "O": 0.056}, "rms_displacement_by_axis_at_298_K_Å": {"Mg": {"a": 0.083, "b": 0.074, "c": 0.075}, "Si": {"a": 0.065, "b": 0.067, "c": 0.063}, "O": {"a": 0.081, "b": 0.089, "c": 0.085}}}, "structure": {"cell": {"a": 9.611, "b": 18.12, "c": 5.268, "beta": 100.28}, "sites": [["Mg", "2a", 0, 0, 0], ["Mg", "4g", 0, 0.1799, 0], ["Mg", "4h", 0, 0.0999, 0.5], ["Mg", "4h", 0, 0.2638, 0.5], ["Si", "8j", 0.2062, 0.3288, 0.2451], ["Si", "8j", 0.2179, 0.4155, 0.7543], ["O", "4i", 0.0673, 0, 0.6089], ["O", "4i", 0.3351, 0, 0.2918], ["O", "8j", 0.1119, 0.0896, 0.1893], ["O", "8j", 0.1178, 0.254, 0.2207], ["O", "8j", 0.1221, 0.1786, 0.7038], ["O", "8j", 0.1526, 0.3654, 0.5018], ["O", "8j", 0.157, 0.3822, -0.0025]], "relaxed_in": "r²SCAN", "starting_structure": "a calculated one from the Alexandria database"}, "ground_state": {"method": "r²SCAN", "program": "dft", "energy_above_hull_meV_per_atom": 50, "magnetic_order": "none"}, "notes_on_the_results": {"notes": ["The zone's boundary is listed only where a wave doubles the cell. The softest mode there has 51% of its kinetic energy on O, 28% on Si and 21% on Mg."]}, "run_times": {"this_property": ["r²SCAN single point (39 atoms, 24 k-points): 26 s on 4 vCPUs (AMD EPYC).", "r²SCAN single point, 281 runs: from 8 s (39 atoms, 24 k-points) to 28 s (78 atoms, 12 k-points) on 16 vCPUs, summing to 87 min.", "r²SCAN DFPT permittivity and Born charges with their ground state (39 atoms, 24 k-points, further k-points of its own for the field's response): 20 s on 16 vCPUs (AMD EPYC).", "phonopy, phonon spectrum and thermal properties from given force constants (39 atoms): 19 s on 4 vCPUs (AMD EPYC).", "phonopy, phonon density of states from given force constants (39 atoms): 8 s on 4 vCPUs (AMD EPYC).", "phonopy, phonon dispersion from given force constants (39 atoms): 2 s on 4 vCPUs (AMD EPYC).", "Together these used 23 vCPU-hours."]}}